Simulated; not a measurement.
{"formula": "BaSrNi", "space_group": "C2/m", "property": "magnetic moments under pressure", "method": {"name": "r²SCAN+rVV10, from cells of slightly less and more volume with the shape and atoms relaxed, at 0 K", "program": "dft", "known_error": "In our tests of r²SCAN on three strongly magnetic metals, the net moment's fall with pressure was within 12% of the measured one in two of them, but three times too small in YFe₂, and in 29 crystals whose d ln m/d ln V was 1 or more, another meta-GGA found no magnetic order in half, and typically differed by a factor of two in the rest."}, "notes": ["Its molecules, chains or layers are only weakly bound to one another, so the modulus, and any slope per GPa, is rough.", "The remaining notes are on the crystal's structure and ground state.", "r²SCAN+rVV10 can give a metal moments that are too large, or that the real one lacks, and can choose the wrong order."], "caution": "Some of these results are doubtful; see the notes after them.", "structure": {"cell": {"a": 16.101, "b": 4.235, "c": 7.158, "beta": 101.84}, "sites": [["Ba", "4i", 0.0908, 0, 0.2782], ["Sr", "4i", 0.3342, 0, 0.2146], ["Ni", "4i", 0.255, 0, 0.5612]], "relaxed_in": "r²SCAN+rVV10", "starting_structure": "a calculated one from the Alexandria database"}, "values": {"log_moment_slope_with_log_volume": null, "hydrostatic_bulk_modulus_GPa": 12.5}, "ground_state": {"method": "r²SCAN+rVV10", "program": "dft", "energy_above_hull_meV_per_atom": 44, "magnetic_order": "antiferromagnetic"}, "notes_on_the_results": {"notes": ["With 2% less and more volume (steps of 0.02 in ln V), and the shape and atoms relaxed, in the same magnetic order, the pressure changes by +0.25 and −0.24 GPa, which is a bulk modulus of 12.5 GPa. Each 1% of volume changes a by 0.25%, b by 0.16% and c by 0.60%, and the angles too.", "The integral of the spin density's size, which is 0.38 μB per atom, changes by +0.97% when squeezed and by −0.33% when stretched. Those make no single slope, as where the spin state changes. The squeezed side alone gives a d ln m/d ln V of −0.48 and the stretched side −0.16, and neither counts as a result."]}, "run_times": {"this_property": ["r²SCAN+rVV10 relaxation in a fixed cell, 9 runs (12 atoms, 225 k-points, spin-polarised): from 3.2 min (2 steps) to 9.3 min (4 steps) on 16 vCPUs (Intel Xeon), summing to 53 min."]}}